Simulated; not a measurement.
{"formula": "KZn(HPO4)(H2PO4)·H2O", "space_group": "P-1", "property": "Bader charges", "method": {"name": "r²SCAN, with Bader's analysis of the density", "program": "our DFT code", "known_error": "In our tests on over 100 crystals, our DFT code's and VASP's mean charges of an element differed by 0.01 e in the median, and by about 0.3 e at most, in perchlorates, where our DFT code's match a calculation with all the electrons."}, "notes": ["Sites are numbered by element in the order of the structure's list, and are given only where an element's atoms differ by 0.05 e or more.", "A Bader charge is not an oxidation state: in a salt it's usually smaller, and in an alloy it also counts how the atoms share the space.", "Our own script averages the atoms' charges, and gives any maximum of the density on a bond between two like atoms of a non-metal or metalloid to those atoms.", "The remaining notes are on the crystal's structure and ground state.", "The gap in r²SCAN is typically 20 to 30% too narrow, by our tests."], "caution": "The crystal's structure or ground state is in some doubt; see the notes after the results.", "structure": {"cell": {"a": 7.576, "b": 7.809, "c": 7.928, "alpha": 64.64, "beta": 84.81, "gamma": 72.64}, "sites": [["K", "2i", 0.1374, 0.2776, 0.2202], ["Zn", "2i", 0.2595, 0.7321, 0.03], ["H", "2i", 0.1429, 0.7861, 0.4314], ["H", "2i", 0.2034, 0.4209, 0.5703], ["H", "2i", 0.4436, 0.8323, 0.2748], ["H", "2i", 0.4729, 0.7977, 0.542], ["H", "2i", 0.4576, 0.0203, 0.7318], ["P", "2i", 0.0804, 0.1792, 0.7405], ["P", "2i", 0.3799, 0.5488, 0.7452], ["O", "2i", 0.0298, 0.6993, 0.1578], ["O", "2i", 0.0479, 0.9007, 0.3351], ["O", "2i", 0.1615, 0.3122, 0.5608], ["O", "2i", 0.2359, 0.0036, 0.86], ["O", "2i", 0.2594, 0.5655, 0.9068], ["O", "2i", 0.2623, 0.585, 0.5807], ["O", "2i", 0.436, 0.932, 0.3218], ["O", "2i", 0.4747, 0.6546, 0.1865], ["O", "2i", 0.4843, 0.7133, 0.6812]], "relaxed_in": "r²SCAN", "starting_structure": "a measured one from the Crystallography Open Database"}, "values": {"mean_charges_e": {"K": 0.91, "Zn": 1.41, "H": 0.65, "P": 3.88, "O": -1.48}, "charges_of_unlike_sites_e": {"H1": 0.67, "H2": 0.68, "H3": 0.64, "H4": 0.66, "H5": 0.63, "O1": -1.53, "O2": -1.48, "O3": -1.49, "O4": -1.53, "O5": -1.53, "O6": -1.53, "O7": -1.25, "O8": -1.51, "O9": -1.48}, "mean_basin_volumes_Å3": {"K": 21.0, "Zn": 10.7, "H": 1.5, "P": 2.8, "O": 17.2}}, "ground_state": {"method": "r²SCAN", "program": "our DFT code", "energy_above_hull_meV_per_atom": 0, "magnetic_order": "none"}, "notes_on_the_results": {"notes": ["The remaining notes are on the crystal's structure and ground state.", "Learned potentials relaxed some other structures of this formula and put them higher, and DFT didn't calculate them, so one may still be lower."]}, "run_times": {"this_property": ["Our DFT code, r²SCAN single point with Bader charges (36 atoms, 120 k-points): 30 s on 16 vCPUs (AMD EPYC)."]}}